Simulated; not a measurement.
{"formula": "YRhGa", "space_group": "Pnma", "property": "Bader charges", "method": {"name": "r²SCAN, with Bader's analysis of the density", "program": "our DFT code", "known_error": "In our tests on over 100 crystals, our DFT code's and VASP's mean charges of an element differed by 0.01 e in the median, and by about 0.3 e at most, in perchlorates, where our DFT code's match a calculation with all the electrons."}, "notes": ["A Bader charge is not an oxidation state: in a salt it's usually smaller, and in an alloy it also counts how the atoms share the space.", "Our own script averages the atoms' charges, and gives any maximum of the density on a bond between two like atoms of a non-metal or metalloid to those atoms.", "Electrons between the atoms, as in an electride, count as an atom's unless the density has a maximum there."], "caution": "The crystal's structure or ground state is in some doubt; see the notes after the results.", "structure": {"cell": {"a": 6.801, "b": 4.309, "c": 7.709}, "sites": [["Y", "4c", 0.0264, 0.25, 0.1886], ["Rh", "4c", 0.2721, 0.25, 0.8902], ["Ga", "4c", 0.1553, 0.25, 0.5689]], "relaxed_in": "r²SCAN", "starting_structure": "a calculated one from the Materials Project"}, "values": {"mean_charges_e": {"Y": 1.65, "Rh": -1.51, "Ga": -0.14}, "mean_basin_volumes_Å3": {"Y": 15.1, "Rh": 24.1, "Ga": 17.2}}, "ground_state": {"method": "r²SCAN", "program": "our DFT code", "energy_above_hull_meV_per_atom": 0, "magnetic_order": "none"}, "notes_on_the_results": {"notes": ["The remaining notes are on the crystal's structure and ground state.", "Learned potentials relaxed some other structures of this formula and put them higher, and DFT didn't calculate them, so one may still be lower."]}, "run_times": {"this_property": ["Our DFT code, r²SCAN single point with Bader charges (12 atoms, 400 k-points): 11 s on 16 vCPUs (AMD EPYC)."]}}